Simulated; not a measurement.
{"series": "Cu(hfac)2* → Cu(CF3C(O)CC(CF3)O)(hfac)* + H* (hfac is hexafluoroacetylacetonate, C5HO2F6) on θ-CuAl₂(001)", "what_changes": "the layer that covers the face", "about": "These values are gathered from the members' own records, and the series may have further members that aren't given here. A pair of members is compared in the methods that have both. The methods disagree on it if two put it in opposite orders, each by more than any stated margin, and it's otherwise too close to tell if one is within that margin. Signs are counted likewise. A percentage is null where the mean size is within the margin. Agreement between methods doesn't show that they're right.", "quantities": [{"quantity": "the top above the free molecule, in eV", "methods_and_checks": ["Plane-wave PAW DFT. rev-vdW-DF2 made the structures and vibrations, from starts that learned potentials proposed, and r²SCAN+rVV10, optB88-vdW and RPBE are single points on those structures. optB88-vdW is close kin to rev-vdW-DF2, so their agreement shows little. RPBE has no dispersion, so it binds large fragments too weakly, to the slab and to each other. A star marks what is adsorbed. Energies are electronic, with no zero-point energy unless they say so. PET-MAD ran with D3 dispersion. A covered cell keeps its whole layer, and no barrier to getting through that is counted. Against 15 barriers of small molecules on Ru, Rh, Ir and NiAl, derived from measurements (three are those of functionals that match molecular beams, one of them RPBE), the mean absolute error was 0.41 eV (46% of the mean size) in rev-vdW-DF2, 0.50 (55%) in r²SCAN+rVV10, 0.35 (39%) in optB88-vdW and 0.16 (18%) in RPBE. On average rev-vdW-DF2 put the 7 from the gas 0.56 eV (77%) too low, the 5 splittings on the surface 0.29 eV (31%) too low and the 3 recombinations 0.28 eV (22%) too high. In rev-vdW-DF2, 29 differences between them of over 0.2 eV (0.87 on average) were 58% off, and 86% had the right sign. So rev-vdW-DF2 missed our pass mark (0.2 eV and 25%, with differences under 50% off and 85% right in sign). RPBE met it. Trends between faces are barely tested. No measured case had a halogen, a precursor or a large ligand, or was on Mo or a silicide. That check is of clean faces. Among spectators only two values were checked, water's binding among O on Ru and CO's barrier to burning among O on Rh (with 0.44 of a layer, against the measured 0.5), and the mean absolute error was 0.18 eV (20% of the mean size) in rev-vdW-DF2, 0.33 (37%) in r²SCAN+rVV10, 0.18 (21%) in optB88-vdW and 0.27 (30%) in RPBE. These are too few for a pass."], "members": [{"member": "none", "rev-vdW-DF2": -3.92, "r²SCAN+rVV10": -3.91, "optB88-vdW": -4.46, "RPBE": -0.94}, {"member": "hfac*, 1 in the cell, or 0.5 a nm² (hfac is hexafluoroacetylacetonate, C5HO2F6)", "note": "Its own record lists doubts.", "rev-vdW-DF2": -3.34, "r²SCAN+rVV10": -3.57, "optB88-vdW": -3.86, "RPBE": -0.13}, {"member": "hfac*, 2 in the cell, or 1.1 a nm² (hfac is hexafluoroacetylacetonate, C5HO2F6)", "note": "Its own record lists doubts. ", "rev-vdW-DF2": -3.07, "r²SCAN+rVV10": -3.31, "optB88-vdW": -3.76, "RPBE": 0.75}, {"member": "CH3CH(CH2)CH3*, 3 in the cell, or 1.6 a nm² (CH3CH(CH2)CH3 is isobutyl, C4H9)", "note": "Its own record lists doubts. ", "rev-vdW-DF2": -3.78, "r²SCAN+rVV10": -4.0, "optB88-vdW": -4.52, "RPBE": 0.18}, {"member": "C2H5*, 5 in the cell, or 2.7 a nm²", "note": "Its own record lists doubts.", "r²SCAN+rVV10": -3.33, "optB88-vdW": -3.5, "RPBE": 1.51}, {"member": "CH3*, 5 in the cell, or 2.7 a nm²", "note": "Its own record lists doubts.", "rev-vdW-DF2": -3.47, "r²SCAN+rVV10": -3.33, "optB88-vdW": -4.12, "RPBE": 0.18}, {"member": "C2H5*, 7 in the cell, or 3.8 a nm²", "note": "Its own record lists doubts. ", "rev-vdW-DF2": -1.99, "optB88-vdW": -2.43, "RPBE": 3.14}, {"member": "CH3*, 7 in the cell, or 3.8 a nm²", "note": "Its own record lists doubts.", "rev-vdW-DF2": -3.2, "r²SCAN+rVV10": -3.64, "optB88-vdW": -3.82, "RPBE": 1.26}, {"member": "H*, 20 in the cell, or 10.9 a nm²", "note": "Its own record lists doubts. ", "r²SCAN+rVV10": -0.91, "optB88-vdW": -1.68, "RPBE": 2.39}, {"member": "Al*, 29 in the cell, or 15.9 a nm²", "note": "On the lowest proposed path DFT couldn't converge this step's saddle, so the barrier is only an estimate, which may be too high or too low. Its own record lists doubts.", "rev-vdW-DF2": -2.25, "r²SCAN+rVV10": -2.31, "optB88-vdW": -2.55, "RPBE": 0.06}, {"member": "Cu*, 40 in the cell, or 21.9 a nm²", "note": "Its own record lists doubts.", "rev-vdW-DF2": -1.74, "r²SCAN+rVV10": -2.48, "optB88-vdW": -2.0, "RPBE": 1.42}]}]}